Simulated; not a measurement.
{"formula": "Na4Sn3F10", "space_group": "C2/c", "property": "orbital make-up of the electronic states", "method": {"name": "r²SCAN, with Löwdin's projections of the states", "program": "our DFT code", "known_error": "In our tests on 61 crystals, our DFT code and VASP agreed within 0.05 eV on a centre and 1 point on a share nine times in ten, but another choice of orbitals often changes a share by 10 to 60% of itself, and typically moves a centre by 0.1 eV, or by 0.3 for an early metal's d and 0.7 for a metal's p."}, "notes": ["Our DFT code projects the states on free atoms' orbitals, made orthogonal by Löwdin's method, and our own script averages over energy, so counts and shares are approximate.", "A shell's centre is the mean energy of the middle 80% of its filled states, over all its element's atoms, and its marks are the means around their 10% and 90% points. Its count includes its share of the bonds, so a formally empty shell has one too.", "What a shell has below the lowest energy that is counted, as in the 2s bands of N, O and F, is left out, so its count can be short.", "Energies are from the valence-band top, and states are counted down to −12 eV, or −17 for Sn 5s. A shell may have gaps between its marks, so its centre is a mean and needn't be a level. Weight in a distant band can pull a mark far out, and the centre too.", "The shares of the highest filled and the lowest empty state are means over any states that are degenerate with them. Those within 0.3 eV can differ, since a flatter band nearby can outweigh that state.", "The rest of the states lies in shells that aren't named, such as most elements' outer s, or in no orbital, as between the atoms. Most metals' empty p shells aren't projected on, so their neighbours' counts and shares take in part of that weight.", "These states are calculated without spin–orbit coupling, which would split Sn 5p.", "The remaining notes are on the crystal's structure and ground state.", "The gap of a halide in r²SCAN is typically 25 to 35% too narrow, by our tests."], "caution": "The crystal's structure or ground state is in some doubt; see the notes after the results.", "values": {"filled_shells": {"Sn 5s": {"electrons_per_atom": 1.6, "centre_eV": -3.36, "lower_mark_eV": -6.9, "upper_mark_eV": -0.3}, "Sn 5p": {"electrons_per_atom": 1.0, "centre_eV": -2.9, "lower_mark_eV": -4.8, "upper_mark_eV": -0.4}, "F 2p": {"electrons_per_atom": 5.7, "centre_eV": -3.66, "lower_mark_eV": -5.2, "upper_mark_eV": -2.6}}, "shares_within_0.3_eV_of_the_valence_band_top_percent": {"Sn 5s": 53, "F 2p": 28, "Sn 5p": 17, "the rest": 2}, "shares_within_0.3_eV_of_the_conduction_band_bottom_percent": {"Sn 5p": 75, "F 2p": 11, "Sn 5s": 2, "the rest": 11}, "shares_of_the_highest_filled_state_percent": {"Sn 5s": 57, "F 2p": 26, "Sn 5p": 16, "the rest": 1}, "shares_of_the_lowest_empty_state_percent": {"Sn 5p": 74, "F 2p": 11, "Sn 5s": 3, "the rest": 12}}, "structure": {"cell": {"a": 12.001, "b": 18.049, "c": 5.403, "beta": 91.77}, "sites": [["Na", "4e", 0, 0.0471, 0.25], ["Na", "4e", 0, 0.8442, 0.25], ["Na", "8f", 0.1713, 0.2291, 0.2498], ["Sn", "4e", 0, 0.657, 0.25], ["Sn", "8f", 0.2488, 0.0809, 0.8347], ["F", "8f", 0.036, 0.2587, 0.515], ["F", "8f", 0.1045, 0.0491, 0.614], ["F", "8f", 0.122, 0.122, 0.0499], ["F", "8f", 0.1693, 0.3195, 0.9349], ["F", "8f", 0.2328, 0.1703, 0.6075]], "relaxed_in": "r²SCAN", "starting_structure": "a measured one from the Crystallography Open Database"}, "ground_state": {"method": "r²SCAN", "program": "our DFT code", "energy_above_hull_meV_per_atom": 0, "magnetic_order": "none"}, "notes_on_the_results": {"notes": ["The remaining notes are on the crystal's structure and ground state.", "Its volume ends 5% smaller than in the measured structure from which it began, which is beyond the usual error."]}, "run_times": {"this_property": ["Our DFT code, r²SCAN single point with density of states (34 atoms, 45 k-points, 360-point k-mesh for the density of states): 84 s on 16 vCPUs (AMD EPYC)."]}}